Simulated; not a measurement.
{"formula": "LaY3Ni2", "space_group": "C2/m", "property": "relaxed structure and formation energy", "method": {"name": "r²SCAN", "program": "dft", "known_error": "On alloys and other crystals with few anions or none in our tests, it missed measured formation enthalpies by 0.05 eV per atom and volumes by 1.5% on average. Its competing phases and elements may have used any of our builds. Put on one zero, their energies agreed within 0.13 meV per atom in nine of ten, but about one magnetic run in fifty ended in another state."}, "notes": ["A learned potential took the relaxation's first steps, and DFT finished it. No distortion of lower symmetry was looked for, except any that an order of spins or orbitals brings, so the crystal may be unstable against one.", "The hull is built from a list of measured and predicted phases of these elements, in the same method. Most of those were relaxed by a learned potential and then loosely by DFT, which in a few left the potential's cell as it was.", "In our tests the cohesive energies of 22 transition metals missed by 0.4 eV per atom on average, and a compound carries its elements' errors in proportion.", "The states at the Fermi level are averaged over about 0.1 eV.", "A label such as Y1 counts that element's sites, in the structure's order.", "The formation energy is relative to double hcp La, hcp Y (ferromagnetic in r²SCAN, unlike the real metal; the moments lower that metal by about 40 meV per Y atom) and ferromagnetic fcc Ni.", "Our list of phases has no other structure of this formula, so none was compared."], "caution": "Some of these results are doubtful; see the notes after them.", "values": {"formation_energy_eV_per_atom": -0.215, "energy_above_hull_meV_per_atom": 41, "cohesive_energy_eV_per_atom": 4.48, "band_gap_eV": 0.0, "states_at_fermi_level_per_eV_per_atom": 0.9, "unenhanced_sommerfeld_coefficient_mJ_per_K2_per_mol_of_atoms": 2.12, "density_g_per_cm3": 5.52, "volume_Å3_per_atom": 26.2, "magnetic_order": "ferromagnetic", "kind_of_order_is_decided_in_this_method": false, "net_moment_μB_per_formula_unit": 0.33, "dimensions_of_bonding": 3, "is_polar": false, "nearest_neighbours_Å": {"Ni–Ni": 2.43, "La–Ni": 2.74, "Y–Ni": 2.78}, "neighbours": {"La": "4 Ni (2 at 2.74, 1 at 3.00 and 1 at 3.43 Å), 9 Y at 3.68 to 3.82 Å and 2 La at 3.89 Å", "Y1": "4 Ni (2 at 2.82, 1 at 2.95 and 1 at 3.33 Å), 7 Y at 3.60 to 3.74 Å and 2 La at 3.75 Å", "Y2": "3 Ni (2 at 2.78 and 1 at 2.88 Å), 7 Y at 3.60 to 3.91 Å and 4 La (2 at 3.78 and 2 at 3.82 Å)", "Y3": "3 Ni (2 at 2.83 and 1 at 3.07 Å), 8 Y at 3.58 to 3.89 Å and 3 La (1 at 3.68 and 2 at 3.74 Å)", "Ni1": "2 Ni at 2.43 Å (106° apart), 6 Y at 2.78 to 2.95 Å and 1 La at 3.43 Å", "Ni2": "2 Ni at 2.54 Å, 3 La (2 at 2.74 and 1 at 3.00 Å) and 4 Y (2 at 2.83, 1 at 3.07 and 1 at 3.33 Å)"}, "lowest_mixture_of_other_formulas": [{"formula": "YNi", "space_group": "Pnma", "share_of_atoms": 0.5, "formation_energy_eV_per_atom": -0.374, "structure_is_from": "the Materials Project"}, {"formula": "Y3Ni", "space_group": "Pnma", "share_of_atoms": 0.333, "formation_energy_eV_per_atom": -0.206, "structure_is_from": "the Materials Project"}, {"formula": "La", "share_of_atoms": 0.167}], "energy_above_that_mixture_meV_per_atom": 41}, "structure": {"cell": {"a": 16.618, "b": 3.886, "c": 11.957, "beta": 125.48}, "sites": [["La", "4i", 0.1558, 0, 0.255], ["Y", "4i", 0.1535, 0, 0.7511], ["Y", "4i", 0.4125, 0, 0.0595], ["Y", "4i", 0.4174, 0, 0.5501], ["Ni", "4i", 0.2335, 0, 0.0447], ["Ni", "4i", 0.2341, 0, 0.5529]], "relaxed_in": "r²SCAN", "before_relaxation": {"source": "a calculated one from the Alexandria database", "space_group": "C2/m", "cell": {"a": 16.44, "b": 3.932, "c": 11.709, "beta": 124.35}, "sites": [["La", "4i", 0.1539, 0, 0.2506], ["Y", "4i", 0.1531, 0, 0.7481], ["Y", "4i", 0.415, 0, 0.0624], ["Y", "4i", 0.4192, 0, 0.5538], ["Ni", "4i", 0.2323, 0, 0.0467], ["Ni", "4i", 0.2321, 0, 0.5535]]}}, "notes_on_the_results": {"notes": ["The magnetic order is undecided, since a rougher run with opposed spins, which are slight within the atomic spheres, ended near or below parallel spins and wasn't followed up. DFT often gives a metal weak moments that the real one lacks, so this one's may not be real."]}, "run_times": {"relaxation_and_ground_state": ["The learned potential PET-OMat, first guess at the structure, which DFT may not use (12 atoms): 9 s on 4 vCPUs (AMD EPYC).", "r²SCAN single point (12 atoms, 36 k-points, spin-polarised): 60 s on 4 vCPUs (AMD EPYC).", "r²SCAN single point, 13 runs (12 atoms): from 10 s (160 k-points, light settings) to 98 s (300 k-points, spin-polarised) on 16 vCPUs (AMD EPYC), summing to 9.9 min.", "r²SCAN relaxation, 2 runs (12 atoms, 144 k-points): 21 s (5 steps) and 1.8 min (spin-polarised, 7 steps) on 16 vCPUs (AMD EPYC).", "r²SCAN single point with band energies (12 atoms, 300 k-points, bands at 232 k-points, spin-polarised): 1.7 min on 16 vCPUs (AMD EPYC).", "Together these used 3.7 vCPU-hours."]}}